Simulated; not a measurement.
{"series": "The Ni vacancy on Ni3Al (L12)", "what_changes": "the face", "about": "These values are gathered from the members' own records, and the series may have further members that aren't given here. A pair of members is compared in the methods that have both. The methods disagree on it if two put it in opposite orders, each by more than any stated margin, and it's otherwise too close to tell if one is within that margin. Signs are counted likewise. A percentage is null where the mean size is within the margin. Agreement between methods doesn't show that they're right.", "quantities": [{"quantity": "its migration barrier in the easiest direction, in eV", "methods_and_checks": ["Plane-wave DFT, on the structures of each member's meta-GGA, which began from a learned potential's search. PBEsol and RPBE are single points. A migration barrier is the highest saddle of the lowest route found on which the defect advances without end, over the lowest form that has the same atoms, which needn't lie on that route. The faces are bare and relaxed, and are ideal cuts unless a note says otherwise. A plane's energy here is the mean of an ideal cut's two sides, so a single face of another plane can be lower. This method missed its lab check. The main method differed from 11 measured barriers of a metal's own adatom, on faces of Al, Cu, Ir, Rh and W, by 22% on average (9 too high), and gave no value for 1 more. Our limit for passing is 20%. Vacancies, formation energies and compounds' faces are unchecked."], "members": [{"member": "(100)"}, {"member": "(110)"}, {"member": "(111)"}, {"member": "(210)"}, {"member": "(211)"}]}, {"quantity": "its activation energy in the easiest direction, with its effective formation from the bulk at the exact composition, in eV", "methods_and_checks": ["Plane-wave DFT, on the structures of each member's meta-GGA, which began from a learned potential's search. PBEsol and RPBE are single points. A migration barrier is the highest saddle of the lowest route found on which the defect advances without end, over the lowest form that has the same atoms, which needn't lie on that route. The faces are bare and relaxed, and are ideal cuts unless a note says otherwise. A plane's energy here is the mean of an ideal cut's two sides, so a single face of another plane can be lower. This method missed its lab check. The main method differed from 11 measured barriers of a metal's own adatom, on faces of Al, Cu, Ir, Rh and W, by 22% on average (9 too high), and gave no value for 1 more. Our limit for passing is 20%. Vacancies, formation energies and compounds' faces are unchecked."], "members": [{"member": "(100)"}, {"member": "(110)"}, {"member": "(111)"}, {"member": "(211)"}]}]}